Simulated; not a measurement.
{"formula": "K2Ca3Si3O10", "space_group": "C2/c", "property": "refractive index and optical absorption", "method": {"name": "r²SCAN by independent particles, moved to HSE06's gap, without excitons, local fields, phonons or spin–orbit coupling", "program": "dft", "known_error": "In our tests on 54 crystals with direct gaps over 1.2 eV, it missed the refractive index measured below the gap by 3% on average, while Abbe numbers were about a quarter too high, and absorption near the edge was often only half the measured."}, "notes": ["The onsets share the error of HSE06's gap. In our tests on 19 crystals other than halides to which it gave over 6 eV, HSE06 missed the measured gap, mostly an edge of absorption, by 0.65 eV on average, and was usually too narrow.", "The remaining notes are on the crystal's structure and ground state.", "The gap in r²SCAN is typically 20 to 30% too narrow, by our tests."], "structure": {"cell": {"a": 10.35, "b": 10.584, "c": 9.818, "beta": 118.19}, "sites": [["K", "8f", 0.1462, 0.124, 0.0111], ["Ca", "4e", 0, 0.1309, 0.25], ["Ca", "8f", 0.1077, 0.3812, 0.4842], ["Si", "4e", 0, 0.6596, 0.25], ["Si", "8f", 0.2168, 0.1366, 0.7094], ["O", "8f", 0.0586, 0.4157, 0.9088], ["O", "8f", 0.1169, 0.3141, 0.2237], ["O", "8f", 0.1312, 0.2461, 0.7601], ["O", "8f", 0.1431, 0.1437, 0.52], ["O", "8f", 0.1893, 0.0022, 0.7697]], "relaxed_in": "r²SCAN", "starting_structure": "a calculated one from the Materials Project"}, "values": {"refractive_index_at_long_wavelengths": 1.66, "electronic_permittivity": 2.75, "refractive_index_at_589_nm": 1.67, "birefringence_at_long_wavelengths": 0.004, "birefringence_at_589_nm": 0.004, "abbe_number": 66, "onset_of_direct_absorption_at_1_per_μm_eV": 7.2, "onset_above_band_gap_eV": 0.51, "onset_of_direct_absorption_at_10_per_μm_eV": 7.97, "direct_absorption_at_589_nm_per_μm": 0, "efficiency_of_an_ideal_solar_cell_0.5_μm_thick_by_direct_absorption_percent": 0.0}, "ground_state": {"method": "r²SCAN", "program": "dft", "energy_above_hull_meV_per_atom": 0, "magnetic_order": "none"}, "notes_on_the_results": {"notes": ["Every transition is moved up by 1.01 eV, which makes the least direct gap 6.71 eV, as in HSE06. The band gap in HSE06 is 6.69 eV, and without phonons nothing is absorbed between the two.", "The transition across r²SCAN's least direct gap, at Γ, is weak: its Kane energy 2|p|²/m is 0.32 eV, as a mean over polarisations. That is summed over the 2 transitions within about 0.03 eV of the lowest. The first transition at that point whose mean Kane energy is 1 eV or more lies 0.70 eV higher.", "Direct absorption that is under 1 per μm, but can still matter in a thick piece, begins at the least direct gap of 6.71 eV.", "Some polarisation reaches 1 per μm at 7.02 eV, and at 7.61 eV all of them do, a spread of 0.59 eV. The first polarisation lies at 17° from c and the last along b, 90° apart.", "Up to 14 eV, the mean ε₂, smoothed by 0.1 eV, has a peak of 3.4 at 10.2 eV."]}, "run_times": {"this_property": ["HSE06 single point with band energies (36 atoms, 12 k-points, bands at 4 k-points): 28 s on 16 vCPUs (AMD EPYC).", "r²SCAN single point with independent-particle optics (36 atoms, 36 k-points, 18-point k-mesh for the optics, 261 bands, k·p interpolation between the k-points): 44 s on 16 vCPUs (AMD EPYC).", "r²SCAN single point with independent-particle optics (36 atoms, 36 k-points, 1 k-point for the optics, 102 empty bands): 19 s on 16 vCPUs (AMD EPYC).", "Together these used 24 vCPU-minutes."]}}